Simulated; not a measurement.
{"formula": "Y6PtTe3S2", "space_group": "C2/m", "property": "relaxed structure and formation energy", "method": {"name": "r²SCAN+rVV10", "program": "dft"}, "notes": ["A learned potential took the relaxation's first steps, and DFT finished it. No distortion of lower symmetry was looked for, except any that an order of spins or orbitals brings, so the crystal may be unstable against one.", "The values with spin–orbit coupling rest on a further run, with no atom moved. All the others leave it out.", "The hull is built from a list of measured and predicted phases of these elements, in the same method. Most of those were relaxed by a learned potential and then loosely by DFT, which in a few left the potential's cell as it was.", "In our tests the cohesive energies of 22 transition metals missed by 0.4 eV per atom on average, and a compound carries its elements' errors in proportion.", "The states at the Fermi level are averaged over about 0.1 eV.", "A label such as Y1 counts that element's sites, in the structure's order.", "Our list of phases has no other structure of this formula, so none was compared."], "values": {"formation_energy_eV_per_atom": -1.792, "energy_above_hull_meV_per_atom": 22, "cohesive_energy_eV_per_atom": 5.61, "band_gap_eV": 0.0, "states_at_fermi_level_per_eV_per_atom": 0.33, "unenhanced_sommerfeld_coefficient_mJ_per_K2_per_mol_of_atoms": 0.77, "density_g_per_cm3": 6.3, "volume_Å3_per_atom": 25.82, "magnetic_order": "none", "formation_energy_with_spin_orbit_eV_per_atom": -1.789, "band_gap_with_spin_orbit_eV": 0.0, "states_at_fermi_level_with_spin_orbit_per_eV_per_atom": 0.33, "dimensions_of_bonding": 3, "is_polar": false, "nearest_neighbours_Å": {"Y–Pt": 2.76, "Y–S": 2.84, "Y–Te": 3.09}, "neighbours": {"Y1": "1 Pt at 2.78 Å, 2 S at 2.84 Å and 3 Te (2 at 3.12 and 1 at 3.14 Å)", "Y2": "1 Pt at 2.76 Å, 2 S at 2.84 and 2.85 Å and 3 Te (2 at 3.09 and 1 at 3.12 Å)", "Pt": "6 Y (4 at 2.76 and 2 at 2.78 Å) [octahedron, angles 86 to 94°]", "Te1": "6 Y (4 at 3.09 and 2 at 3.14 Å)", "Te2": "6 Y (2 at 3.09 and 4 at 3.12 Å)", "S": "6 Y (4 at 2.84 and 2 at 2.85 Å)"}, "shortest_distances_of_other_pairs_Å": {"Y–Y": 3.77}, "lowest_mixture_of_other_formulas": [{"formula": "Y2TeS", "space_group": "P6_3/mmc", "share_of_atoms": 0.667, "formation_energy_eV_per_atom": -1.982, "structure_is_by_analogy": true}, {"formula": "Y6PtTe5", "space_group": "C2/m", "share_of_atoms": 0.2, "formation_energy_eV_per_atom": -1.583, "structure_is_from": "Alexandria"}, {"formula": "YPt", "space_group": "Pnma", "share_of_atoms": 0.133, "formation_energy_eV_per_atom": -1.322, "structure_is_from": "the Materials Project"}], "energy_above_that_mixture_meV_per_atom": 22}, "structure": {"cell": {"a": 7.173, "b": 12.417, "c": 7.359, "beta": 109.03}, "sites": [["Y", "4i", 0.2537, 0, 0.7831], ["Y", "8j", 0.2332, 0.1625, 0.214], ["Pt", "2a", 0, 0, 0], ["Te", "2d", 0, 0.5, 0.5], ["Te", "4h", 0, 0.1714, 0.5], ["S", "4g", 0, 0.3339, 0]], "relaxed_in": "r²SCAN+rVV10", "before_relaxation": {"source": "a calculated one from the Alexandria database", "space_group": "C2/m", "cell": {"a": 7.205, "b": 12.478, "c": 7.393, "beta": 109.09}, "sites": [["Y", "4i", 0.2579, 0, 0.7835], ["Y", "8j", 0.2348, 0.1647, 0.2139], ["Pt", "2a", 0, 0, 0], ["Te", "2d", 0, 0.5, 0.5], ["Te", "4h", 0, 0.1702, 0.5], ["S", "4g", 0, 0.3342, 0]]}}, "notes_on_the_results": {"notes": ["Through its 3 Te and 2 S, each Y shares edges with 8 Y, and corners with 9 Y (Y–S/Te–Y 81 to 180°). That count leaves out Pt.", "The formation energy is relative to hcp Y (ferromagnetic in r²SCAN+rVV10, unlike the real metal; the moments lower that metal by about 40 meV per Y atom), fcc Pt, trigonal Te and orthorhombic S₈.", "No lower state came from starting with parallel spins."], "on_the_method": {"known_error": "On compounds with a large volume per atom in our tests, it missed measured formation enthalpies by 0.06 eV per atom and volumes by 1.7% on average. Its competing phases and elements may have used any of our builds. Put on one zero, their energies agreed within 0.13 meV per atom in nine of ten, but about one magnetic run in fifty ended in another state."}}, "run_times": {"relaxation_and_ground_state": ["The learned potential PET-MAD, first guess at the structure, which DFT may not use (12 atoms): 10 s on 4 vCPUs (Intel Xeon).", "r²SCAN+rVV10 single point, 2 runs (12 atoms): 19 s (30 k-points, spin-polarised) and 20 s (96 k-points, light settings) on 4 vCPUs (AMD EPYC).", "r²SCAN+rVV10 single point, 3 runs (12 atoms): from 8 s (96 k-points, spin-polarised, light settings) to 13 s (288 k-points) on 16 vCPUs (AMD EPYC), summing to 32 s.", "r²SCAN+rVV10 relaxation (12 atoms, 5×5×5 k-mesh, 6 steps): 17 s on 16 vCPUs (AMD EPYC).", "r²SCAN+rVV10 single point with band energies (12 atoms, 160 k-points, bands at 241 k-points): 23 s on 16 vCPUs (AMD EPYC).", "r²SCAN+rVV10 single point with density of states (12 atoms, 63 k-points, 504-point k-mesh for the density of states): 15 s on 16 vCPUs (AMD EPYC).", "r²SCAN+rVV10+SOC single point with density of states (12 atoms, 63 k-points, 504-point k-mesh for the density of states): 48 s on 16 vCPUs (AMD EPYC).", "Together these used 39 vCPU-minutes."]}}